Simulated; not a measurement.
{"formula": "CsTbS2", "space_group": "P6_3/mmc", "property": "Bader charges", "method": {"name": "r²SCAN+rVV10, with Bader's analysis of the density", "program": "our DFT code", "known_error": "In our tests on ten compounds of lanthanides with 4f in the core, our DFT code's charge on the lanthanide was 0.03 to 0.08 e higher than VASP's, and no other element's differed by more."}, "notes": ["A Bader charge is not an oxidation state: in a salt it's usually smaller, and in an alloy it also counts how the atoms share the space.", "Our own script averages the atoms' charges, and gives any maximum of the density on a bond between two like atoms of a non-metal or metalloid to those atoms.", "The remaining notes are on the crystal's structure and ground state.", "Tb is calculated as trivalent, with its 4f electrons held in the core, so their moment and levels are left out. Its PAW file is pslibrary's, regenerated with an added f projector that was set by agreement with VASP.", "The gap in r²SCAN+rVV10 is usually too narrow, but the 4f levels that are left out, above all Pr's and Tb's, can really lie inside a wide gap, and make the real one narrower still."], "structure": {"cell": {"a": 4.073, "c": 16.015}, "sites": [["Cs", "2c", "1/3", "2/3", 0.25], ["Tb", "2a", 0, 0, 0], ["S", "4f", "1/3", "2/3", 0.592]], "relaxed_in": "r²SCAN+rVV10", "starting_structure": "a calculated one from the Materials Project"}, "values": {"mean_charges_e": {"Cs": 0.78, "Tb": 1.97, "S": -1.37}, "mean_basin_volumes_Å3": {"Cs": 34.9, "Tb": 16.4, "S": 31.9}}, "ground_state": {"method": "r²SCAN+rVV10", "program": "our DFT code", "energy_above_hull_meV_per_atom": 0, "magnetic_order_without_4f_moments": "none"}, "run_times": {"this_property": ["Our DFT code, r²SCAN+rVV10 single point with Bader charges (8 atoms, 243 k-points): 9 s on 4 vCPUs (AMD EPYC)."]}}